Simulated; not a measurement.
{"formula": "Rb2PaF6", "space_group": "P4_2/mnm", "property": "magnetic ground state among collinear orders", "method": {"name": "r²SCAN", "program": "dft", "known_error": "On compounds of Ce, Yb and the actinides in our tests, it told rightly whether a magnet has a net moment or is an antiferromagnet in 29 of 41, and gave moments to 30 of 43 that have no magnetic order. Its competing phases and elements may have used any of our builds. Put on one zero, their energies agreed within 0.13 meV per atom in nine of ten, but about one magnetic run in fifty ended in another state."}, "notes": ["The moments are spins alone, and a site's is that within a sphere whose radius is about 0.4 of its atom's shortest bond.", "The values with spin–orbit coupling rest on a further run, with no atom moved and the spins started along c. All the others leave it out.", "Few compounds of Pa have been made, so a missing competing phase is likelier than usual.", "A partly filled 5f shell has several states in r²SCAN, and a calculation can end in one that is up to 0.1 eV per atom above the lowest, with another gap and another ranking of the magnetic orders.", "The moments on protactinium are the spins alone, without the orbital moment, which opposes the spin and is usually as large or larger. The real moments on protactinium, and their order, may be quite different, or they may vanish.", "r²SCAN puts the filled 5f levels of protactinium too high and the empty ones too low, so the real gap may be much wider than r²SCAN's, as it was by 1.5 to 2 eV in our tests of three dioxides.", "With spin–orbit coupling a gap in r²SCAN is usually too narrow, so it needn't be nearer the real one than the gap without."], "caution": "Some of these results are doubtful; see the notes after them.", "structure": {"cell": {"a": 5.927, "c": 12.242}, "sites": [["Rb", "4e", 0, 0, 0.336], ["Pa", "2a", 0, 0, 0], ["F", "4f", 0.263, 0.263, 0], ["F", "8j", 0.325, 0.325, 0.3658]], "relaxed_in": "r²SCAN", "starting_structure": "a calculated one from the Open Quantum Materials Database"}, "values": {"magnetic_order": "ferromagnetic", "kind_of_order_is_decided_in_this_method": false, "net_moment_μB_per_formula_unit": 1.0, "magnetisation_T": 0.054, "site_moments_μB": {"Pa": 0.79}, "with_spin_orbit": {"sizes_of_spin_moments_μB": {"Pa": 0.74}, "net_spin_moment_μB_per_formula_unit": 0.95}, "without_it_on_the_same_k_points": {"sizes_of_spin_moments_μB": {"Pa": 0.79}, "net_spin_moment_μB_per_formula_unit": 1.0}}, "ground_state": {"method": "r²SCAN", "program": "dft", "energy_above_hull_meV_per_atom": 51}, "notes_on_the_results": {"notes": ["The lowest orders that were compared lie within 1 meV per magnetic atom of each other, so in this method the crystal would order only below about 10 K, if at all, unless other pairs of spins couple more strongly.", "The crystal lies 51 meV per atom above another structure of this formula, one built by analogy with a form of Rb₂ThF₆, in space group P-62m.", "The magnetic order is undecided, since the lowest states are too close to rank with confidence. One of them has opposed spins and no net moment, and the values are for another.", "This is the lowest state found from six collinear starts. With the full k-points, and relaxed only where that promised a gain, the best other state, in which the share of Pa–Pa pairs that are opposed is half at 5.93 Å and half at 7.42 Å, lies within 0.1 meV per Pa of it."]}}